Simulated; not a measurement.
{"title": "A matched pair for the selective deposition of HfO₂: HfCp₂Cl₂, with aniline as the inhibitor, on Cu(111) and on HfO₂", "precursor": "HfCp₂Cl₂ [dichlorobis(cyclopentadienyl)hafnium]", "inhibitor": "aniline", "co-reactant": "H₂O [water]", "series": ["Selective deposition: each precursor, after aniline, on two surfaces. The first is bare Cu(111), and the second is amorphous HfO₂ with 6.7 OH per nm²", "Selective deposition: HfCp₂Cl₂ [dichlorobis(cyclopentadienyl)hafnium], after each inhibitor, on two surfaces. The first is bare Cu(111), and the second is amorphous HfO₂ with 6.7 OH per nm²"], "method": "Plane-wave PAW DFT, on periodic slabs. Learned potentials quenched any glass and proposed the poses and paths, and r²SCAN+rVV10 refined the lowest, so it gives the structures, bond lengths and charges. The other functionals' energies are single points on those structures, with hybrids only where the slab has a gap. A lower pose or path may exist, and only a few sorts of first reaction were searched. On a layer those were up to three sorts at what is left of the surface, and one attack on the inhibitor.", "known_errors": "Such calculations failed our test of whether they predict a measured selectivity. A kinetic rule, which we fixed beforehand, turned their energies into a call of growth on one surface, on the other, or with no selectivity. It was right for 22 of 50 published cases (44%), where always saying “no selectivity” is right for 25. Of the 25 selective cases it got 6 and had 3 backwards, and it called 9 of the other 25 selective. Where all the functionals agreed it was right for 19 of 38. On 24 further cases it got 11, as does that same guess. This tests the slabs, the energies and that rule together, and says nothing of any one energy's accuracy. The simpler comparisons of rates that are given here weren't tested themselves, and neither they nor the methods' agreement should be read as a forecast of whether or where a film grows. Each surface is one small, ideal patch, which is taken to stay as it is. A rate is that of the most reactive site that was found, however scarce, so a face with few such sites can seem as reactive as one with many. Steps, grain boundaries, dirt, later reactions, the precursor's decomposition in the gas and the growth of nuclei are left out, so a ratio of first steps' rates isn't a film's selectivity. This method's transition states missed our check against measurements: r²SCAN+rVV10 put 18 of 19, mostly of small molecules on silicon and metals, lower against the gas than experiments do, and was off by 0.38 eV on average (76% of their mean size, or 3.7 decades in a rate at 250 °C), and rev-vdW-DF2 by 0.30 eV (59%). A second check judged r²SCAN+rVV10's mean errors by pass marks that we fixed beforehand. Its measurements are mostly of small molecules, and its desorptions mostly of weakly bound ones, near 200 K. The 55 free-energy barriers to desorption from metals were 22% off, mostly too high, which passes, but is no better than guessing one value for all (rev-vdW-DF2 was 30% off, mostly too low, and misses). Without Au and Ag r²SCAN+rVV10's error is 32%, which would miss. The 31 on bare oxides and graphite were 18% off, which passes (rev-vdW-DF2 was 29% off, and misses). The 20 prefactors of desorption were 1.5 decades off, mostly too high, which only just passes, but is no better than guessing one value for all. The 16 free-energy barriers to a first reaction on metals were 26% off, mostly too low, which misses (rev-vdW-DF2 was 26% off, mostly too low, and misses). The 14 free-energy barriers to a layer's decomposition on metals were 51% off, mostly too high, which misses, and is no better than guessing one value for all (rev-vdW-DF2 was 50% off, and misses). The worst was four times too high, in a perfect layer that left its fragments no free site, and 3 more layers gave no value. The 10 chances that a precursor reacts at a collision were 4.2 decades off, too high in 8, which misses, and is no better than guessing one value for all (rev-vdW-DF2 was 4.0 decades off, too high in 8, and misses). About half of those references are our estimates from the dose that saturates a face, whereas the calculation is for its best site. The 12 chances that H₂ or CH₄ reacts at a collision with a metal were 1.6 decades off, too high in 12, which passes (rev-vdW-DF2 was 1.0 decades off, too high in 10, and passes). The 43 full layers' densities were 27% off, which misses. On metals the outcome was right for 42 of 43 molecules that react on heating, and 18 of 27 that leave whole, which misses. Another 5 of its slowest cases hadn't ended. No rate was checked for a precursor of Mo, Ru or Hf, on a native oxide, or for any precursor on a layer.", "definitions": "Energies are electronic ones, in eV, with no zero-point term. A binding energy, a top and a reaction energy count from the surface and the molecule apart, and are negative where they lie lower. A reaction's top is its highest saddle, or what stands in for one, and its products may lie higher still. Its barrier is that top above the whole molecule's bound state, as it's given. No barrier was searched between that state and the gas or a path's start, so the desorption barrier is taken as the binding's size. A reaction's values are those of the site where its path was followed, and its product may lie lower at another. A table of the fastest reaction's rates takes each method's own fastest at each temperature. But on a layer each reaction's way in from the gas was followed too, and gives the top where it's the harder step. A layer's loss counts from the intact layer, with any co-reactant apart. It's that of one of the better-held molecules, so a weaker one may go sooner, and the last ones later. A method that has no value for it is given r²SCAN+rVV10's in the fates. Those and the uptakes are a freshly dosed layer's, before any co-reactant. A star marks what is bound to the surface, and ·H a molecule or ligand that has taken up a hydrogen.", "rates": {"about": "Rates are by transition-state theory, from each named method's energies on r²SCAN+rVV10's structures, with a value for each temperature. The spread is the range of the methods' logarithms. rev-vdW-DF2 and optB88-vdW are close kin, so their agreement shows little. Gases are ideal, with their translation, rigid rotation, symmetry number and spin. Calculated vibrations are r²SCAN+rVV10's harmonic ones, of the whole molecule and of the surface's light atoms that it engages. A small imaginary one counts as real, and any under 50 cm⁻¹ is raised to that. Estimated vibrations come from a rule of ours, which turns a gas's rigid motions into soft vibrations and is fitted to calculated ones, so their prefactors are only typical ones. On 919 calculated states, most of them outside that fit, it misses the free energy's thermal part by 12% on average (about 13-fold in a rate at 280 °C), and by far more with bulky ligands, so it's shifted to match a like calculated state where there is one. For a bulky precursor that is bonded or reacting on an insulator's layer, that shift instead comes from fits of ours to how tightly its structure is held, made on about 4,000 calculated states. With each face left out in turn, they miss those states' thermal part by 5% on average (about threefold in a rate at 250 °C). They're less sure in the most crowded states, and at a top that is no saddle. On a conductor's layer the same fits are used, and are less sure, since they were made on insulators. They're corrected there by half of their mean miss on the clean face, for that precursor or else for others. Every site is taken to cover 0.2 nm², to match the calculated one, to ignore its neighbours and to trap each molecule that strikes it while it's empty. Desorption follows from that by detailed balance. “At once” marks a constant over kT/h, about 10¹³ s⁻¹, where this theory fails and no spread is given. A reaction's rate is how fast an unreacted site is converted for good, if that were its only reaction. A product can fall back until its by-product leaves, or until a further step uses it up, which is assumed to take a second. Only the time that a site spends unreacted is counted, so a rate can exceed that step's. A layer's group that leaves as a molecule counts as lost only once it's in the gas. An H atom that splits off an arriving molecule on a metal is assumed not to return. The rate includes the wait for a molecule, so it can't exceed the collisions, and methods that all reach that limit may still differ on the barrier. Tunnelling, other conformers and a weakly bound molecule's free gliding are left out, so the spread isn't the whole error. These are single steps on an ideal face, and not rates of growth.", "celsius": [150, 250, 350], "pressures_Pa": {"precursor": 10, "inhibitor": 100, "co-reactant": 100}}, "surfaces": {"Cu(111)": {"is": "bare Cu(111)", "work_function_eV": {"r²SCAN+rVV10": 4.93}}, "HfO₂": {"is": "amorphous HfO₂ with 6.7 OH per nm²", "note": "This is one patch of 1.2 nm² of one glass, whose sites differ from each other and from other patches'.", "slab's_band_edges_from_the_vacuum_eV": {"r²SCAN+rVV10": {"highest_filled": -5.69, "lowest_empty": -1.4}, "HSE06-D3(BJ)": {"highest_filled": -6.39, "lowest_empty": -1.07}}}}, "precursor_on_the_clean_surfaces": {"Cu(111)": {"cell": "0.88 nm², 64 atoms before the gas, 4×4 k-points and 510 eV", "whole_molecule": {"held_by": "1 bond between its Cl and the face's Cu", "shortest_distances_Å": {"its Cl to the face's Cu": 2.51}, "bader_charge_of_the_bound_molecule_e": -0.02, "binding_energy_eV": {"r²SCAN+rVV10": -1.0, "rev-vdW-DF2": -0.75, "optB88-vdW": -0.94, "spread": "0.25 eV (25%)"}, "vibrations": "calculated", "desorption": {"log10_prefactor_per_second_at_250_C": 17.2, "log10_rate_constant_per_second": {"r²SCAN+rVV10": [6.4, 8.5, 9.9], "rev-vdW-DF2": [9.3, 10.9, 11.9], "optB88-vdW": [7.2, 9.1, 10.4], "spread": [2.9, 2.4, 2.0]}}}, "fastest_reaction_by_r²SCAN+rVV10_at_250_C": {"equation": "HfCp₂Cl₂ → C₁₀H₉Cl₂Hf* + H*, by C–H scission", "doubts": ["Some of these results are doubtful; see the notes after them."], "sort": "scission of one of its C–H bonds", "lengths_at_its_top_Å": {"C–H, parting": 1.64}, "bader_charge_of_the_gas's_atoms_at_its_end_e": -0.86, "reaction_energy_eV": {"r²SCAN+rVV10": -0.9, "rev-vdW-DF2": -0.19, "optB88-vdW": -0.17, "spread": "0.73 eV (81%)"}, "vibrations": "calculated", "log10_prefactor_per_second_at_250_C": 12.1, "notes_on_the_results": {"doubts": ["By r²SCAN+rVV10 at 250 °C its H could return within a second, so its rate holds only if that H is carried off."]}}, "other_reactions": [{"equation": "HfCp₂Cl₂ → Hf(C₅H₅)₂Cl* + Cl*", "r²SCAN+rVV10": {"reaction_energy_eV": -0.88}, "notes_on_the_results": {"doubts": ["At 250 °C its product mostly falls back."]}}, {"equation": "HfCp₂Cl₂ → Hf(C₅H₅)Cl₂* + C₅H₅*", "doubts": ["Some of these results are doubtful; see the notes after them."], "r²SCAN+rVV10": {"reaction_energy_eV": -1.23}, "notes_on_the_results": {"doubts": ["At 250 °C its product mostly falls back.", "A stretch of its way has no located saddle, and a higher one may lie there.", "One of its bonds parts where no saddle was located, so its saddle is that of another stage.", "On its path the molecule comes near its periodic image, so the values include that contact."]}}]}, "HfO₂": {"cell": "1.19 nm², 105 atoms before the gas, 1×1 k-points and 540 eV", "whole_molecule": {"held_by": "1 hydrogen bond between its Cl and the face's H", "shortest_distances_Å": {"its Cl to the face's H": 2.49}, "bader_charge_of_the_bound_molecule_e": 0.0, "binding_energy_eV": {"r²SCAN+rVV10": -1.34, "rev-vdW-DF2": -1.17, "ωB97M-V": -1.51}, "vibrations": "calculated", "desorption": {"log10_prefactor_per_second_at_250_C": 17.6, "log10_rate_constant_per_second": {"r²SCAN+rVV10": [2.9, 5.8, 7.7], "rev-vdW-DF2": [5.0, 7.4, 9.0], "optB88-vdW": [1.0, 4.2, 6.3], "HSE06-D3(BJ)": [2.3, 4.8], "ωB97M-V": [0.9, 4.1, 6.3]}}}, "fastest_reaction_by_r²SCAN+rVV10_at_250_C": {"equation": "O–H* + HfCp₂Cl₂ → O–Hf(C₅H₅)₂Cl* + HCl", "sort": "exchange of its Cl with the face's O–H", "lengths_at_its_top_Å": {"O–H, parting": 2.23, "Hf–O, forming": 1.94}, "reaction_energy_with_the_by_product_in_the_gas_eV": {"r²SCAN+rVV10": -0.27, "rev-vdW-DF2": -0.13, "optB88-vdW": -0.38, "HSE06-D3(BJ)": -0.49, "ωB97M-V": -0.35, "spread": "0.36 eV (133%)"}, "desorption_barrier_of_the_by_product_eV": {"r²SCAN+rVV10": 0.51, "rev-vdW-DF2": 0.46, "optB88-vdW": 0.53, "HSE06-D3(BJ)": 0.53, "ωB97M-V": 0.43, "spread": "0.10 eV (20%)"}, "vibrations": "calculated", "log10_prefactor_per_second_at_250_C": 13.4}, "other_reactions": [{"equation": "HfCp₂Cl₂ → Hf(C₅H₅)₂Cl* + Cl*", "doubts": ["Some of these results are doubtful; see the notes after them."], "r²SCAN+rVV10": {"reaction_energy_eV": -1.45}, "notes_on_the_results": {"doubts": ["At 250 °C its product mostly falls back.", "Another proposed path, which might be lower, came to nothing in DFT."]}}, {"equation": "O–H* + HfCp₂Cl₂ → O–Hf(C₅H₅)Cl₂* + CpH", "r²SCAN+rVV10": {"reaction_energy_with_the_by_product_in_the_gas_eV": -1.41}}, {"equation": "HfCp₂Cl₂ → HfC₁₀H₁₀Cl* + Cl*", "doubts": ["Some of these results are doubtful; see the notes after them."], "r²SCAN+rVV10": {"reaction_energy_eV": -1.44}, "notes_on_the_results": {"doubts": ["At 250 °C its product mostly falls back.", "One of its bonds parts where no saddle was located, so its saddle is that of another stage."]}}]}}, "inhibitor_on_the_clean_surfaces": {"Cu(111)": {"cell": "0.88 nm², 64 atoms before the gas, 4×4 k-points and 510 eV", "whole_molecule": {"held_by": "1 bond between its N and the face's Cu", "shortest_distances_Å": {"its N to the face's Cu": 2.21}, "bader_charge_of_the_bound_molecule_e": 0.06, "binding_energy_eV": {"r²SCAN+rVV10": -1.18, "rev-vdW-DF2": -0.86, "optB88-vdW": -0.96, "spread": "0.32 eV (27%)"}, "vibrations": "calculated", "desorption": {"log10_prefactor_per_second_at_250_C": 17.2, "log10_rate_constant_per_second": {"r²SCAN+rVV10": [4.3, 6.8, 8.4], "rev-vdW-DF2": [8.1, 9.8, 11.0], "optB88-vdW": [6.9, 8.9, 10.2], "spread": [3.8, 3.0, 2.6]}}}, "fastest_reaction_by_r²SCAN+rVV10_at_250_C": {"equation": "aniline → NHPh* + H*, by N–H scission", "doubts": ["Some of these results are doubtful; see the notes after them."], "sort": "scission of its N–H bond", "lengths_at_its_top_Å": {"N–H, parting": 1.62}, "bader_charge_of_the_gas's_atoms_at_its_end_e": -0.78, "reaction_energy_eV": {"r²SCAN+rVV10": -0.78, "rev-vdW-DF2": -0.26, "optB88-vdW": -0.29, "spread": "0.52 eV (67%)"}, "vibrations": "calculated", "log10_prefactor_per_second_at_250_C": 12.5, "notes_on_the_results": {"doubts": ["By r²SCAN+rVV10 at 250 °C its H could return within a second, so its rate holds only if that H is carried off.", "Its reaction energy is that of a lower form of the product, to which no way was calculated."]}}, "other_reactions": [{"equation": "aniline → C₆H₆N* + H*, by C–H scission", "r²SCAN+rVV10": {"reaction_energy_eV": -0.48}}]}, "HfO₂": {"cell": "1.19 nm², 105 atoms before the gas, 1×1 k-points and 540 eV", "whole_molecule": {"held_by": "1 bond between its N and the face's Hf and 1 hydrogen bond between its H and the face's O", "shortest_distances_Å": {"its N to the face's Hf": 2.45, "its H to the face's O": 1.93}, "bader_charge_of_the_bound_molecule_e": 0.05, "binding_energy_eV": {"r²SCAN+rVV10": -1.4, "rev-vdW-DF2": -1.18, "optB88-vdW": -1.42, "HSE06-D3(BJ)": -1.54}, "vibrations": "calculated", "desorption": {"log10_prefactor_per_second_at_250_C": 18.3, "log10_rate_constant_per_second": {"r²SCAN+rVV10": [3.1, 6.0, 8.0], "rev-vdW-DF2": [5.7, 8.1, 9.7], "optB88-vdW": [2.8, 5.8, 7.8], "HSE06-D3(BJ)": [1.4, 4.7, 6.9], "ωB97M-V": [1.9, 5.1, 7.2], "spread": [4.3, 3.4, 2.8]}}}, "fastest_reaction_by_r²SCAN+rVV10_at_250_C": {"equation": "OH* + aniline → NHPh* + H₂O", "sort": "condensation of its N–H with the face's O–H group", "lengths_at_its_top_Å": {"N–H, parting": 1.44, "H–O, forming": 1.11, "Hf–N, forming": 2.28}, "reaction_energy_with_the_by_product_in_the_gas_eV": {"r²SCAN+rVV10": 0.28, "rev-vdW-DF2": 0.39, "optB88-vdW": 0.29, "HSE06-D3(BJ)": 0.1, "ωB97M-V": 0.25, "spread": "0.29 eV (104%)"}, "desorption_barrier_of_the_by_product_eV": {"r²SCAN+rVV10": 0.63, "rev-vdW-DF2": 0.58, "optB88-vdW": 0.65, "HSE06-D3(BJ)": 0.58, "ωB97M-V": 0.6, "spread": "0.07 eV (11%)"}, "vibrations": "calculated", "log10_prefactor_per_second_at_250_C": 13.2}, "other_reactions": [{"equation": "aniline → aniline*, which only swaps a proton with the face", "doubts": ["Some of these results are doubtful; see the notes after them."], "r²SCAN+rVV10": {"reaction_energy_eV": -1.37}, "notes_on_the_results": {"doubts": ["At 250 °C its product mostly falls back.", "Its saddle is very loose, or another motion's.", "Bonds other than its own changed too, and the energies include that.", "Its product is the whole molecule again, so its energy is no scission's, and its rate is only that of the swap."]}}]}}, "inhibitor_layers": {"Cu(111)": {"form": "a layer of C₆H₆N from aniline, held by N–Cu bonds (aniline → C₆H₆N* + ½ H₂)", "height_Å": 6.4, "bonds_to_the_face": {"N–Cu": {"for_each_molecule": 2.0, "mean_Å": 2.04}}, "share_of_the_face_hidden_from_above": 1.0, "widest_opening_from_above_Å": 0.1, "widest_opening_with_one_missing_Å": 1.8, "energy_of_adding_the_first_eV": {"r²SCAN+rVV10": -0.46, "rev-vdW-DF2": -0.1, "optB88-vdW": -0.18, "spread": "0.36 eV (78%)"}, "loss_by_H₂O": {"equation": "C₆H₆N* + H₂O → aniline + OH*", "doubts": ["Some of these results are doubtful; see the notes after them."], "reaction_energy_with_the_by_product_in_the_gas_eV": {"r²SCAN+rVV10": 0.24, "rev-vdW-DF2": 0.18, "optB88-vdW": 0.34, "spread": "0.16 eV (67%)"}, "the_same_with_the_product_settled_to_a_lower_form_which_the_rates_do_not_use_eV": {"r²SCAN+rVV10": 0.1, "rev-vdW-DF2": 0.03, "optB88-vdW": 0.17, "spread": "0.14 eV (140%)"}, "vibrations": "calculated", "log10_rate_per_molecule_per_second": {"r²SCAN+rVV10": [0.7, 0.9, 1.0], "rev-vdW-DF2": [-0.9, -0.4, 0.0], "optB88-vdW": [-0.5, 0.0, 0.3], "spread": [1.6, 1.0]}, "notes_on_the_results": {"doubts": ["The layer is crowded, in that its weakest molecule gains 0.6 eV less than a lone one in r²SCAN+rVV10. Any one molecule's loss can relieve that, so a fast loss may only thin the layer."]}}, "notes_on_the_results": {"doubts": ["At 200 °C, with the inhibitor at 100 Pa and what it gives off at 0.1 Pa, this layer's free energy is about 1.2 eV a cell above that of the clean face, by r²SCAN+rVV10 and a lone molecule's thermal terms. So it would fill only with more of the inhibitor, or less of that gas."]}}, "HfO₂": {"form": "a layer of C₆H₆N from aniline, held by N–Hf bonds, in place of some of the face's OH (aniline + OH* → C₆H₆N* + H₂O)", "molecules_in_the_cell": 5, "molecules_per_nm2": 4.2, "height_Å": 4.2, "bonds_to_the_face": {"N–Hf": {"for_each_molecule": 1.6, "mean_Å": 2.26}}, "share_of_the_face_hidden_from_above": 0.95, "widest_opening_from_above_Å": 1.2, "widest_opening_with_one_missing_Å": 2.3, "face's_protons_left_in_the_cell": {"O–H": 3}, "energy_of_adding_the_first_eV": {"r²SCAN+rVV10": 0.23, "rev-vdW-DF2": 0.34, "optB88-vdW": 0.24, "HSE06-D3(BJ)": 0.04, "ωB97M-V": 0.19, "spread": "0.30 eV (130%)"}, "loss_by_heat": {"equation": "C₆H₆N* + H* → aniline", "doubts": ["Some of these results are doubtful; see the notes after them."], "reaction_energy_with_the_by_product_in_the_gas_eV": {"r²SCAN+rVV10": 1.11, "rev-vdW-DF2": 0.84, "optB88-vdW": 1.06, "HSE06-D3(BJ)": 1.26, "ωB97M-V": 1.13, "spread": "0.42 eV (38%)"}, "vibrations": "calculated and estimated", "log10_rate_per_molecule_per_second": {"r²SCAN+rVV10": [4.8, 6.9], "rev-vdW-DF2": [4.3, 6.7, 8.0], "optB88-vdW": [0.9, 4.2, 6.4], "HSE06-D3(BJ)": [0.2, 3.6, 5.9], "ωB97M-V": [0.3, 3.7, 6.0]}, "notes_on_the_results": {"doubts": ["A stretch of its way has no located saddle, and a higher one may lie there.", "Its top has no imaginary vibration among the atoms that were moved, so it's very flat, or needs more of the face to move.", "The layer is crowded, in that its weakest molecule gains 0.5 eV less than a lone one in r²SCAN+rVV10. Any one molecule's loss can relieve that, so a fast loss may only thin the layer."]}}, "loss_by_H₂O": {"equation": "C₆H₆N* + H₂O → aniline + OH*", "doubts": ["Some of these results are doubtful; see the notes after them."], "reaction_energy_with_the_by_product_in_the_gas_eV": {"r²SCAN+rVV10": -0.2, "rev-vdW-DF2": -0.23, "optB88-vdW": -0.03, "HSE06-D3(BJ)": 0.04, "ωB97M-V": -0.04, "spread": "0.27 eV (135%)"}, "vibrations": "calculated", "log10_rate_per_molecule_per_second": {"r²SCAN+rVV10": [4.2, 4.4, 4.0], "rev-vdW-DF2": [3.8, 3.4, 3.1], "optB88-vdW": [4.4, 4.0, 3.7], "HSE06-D3(BJ)": [3.1, 2.9, 2.7], "ωB97M-V": [3.3, 3.4, 3.1]}, "notes_on_the_results": {"doubts": ["A stretch of its way has no located saddle, and a higher one may lie there.", "One of its bonds parts where no saddle was located, so its saddle is that of another stage.", "The layer is crowded, in that its weakest molecule gains 0.5 eV less than a lone one in r²SCAN+rVV10. Any one molecule's loss can relieve that, so a fast loss may only thin the layer."]}}, "notes_on_the_results": {"doubts": ["At 200 °C, with the inhibitor at 100 Pa and what it gives off at 0.1 Pa, this layer's free energy is about 1.2 eV a cell above that of the clean face, by r²SCAN+rVV10 and a lone molecule's thermal terms. So it would fill only with more of the inhibitor, or less of that gas."]}}}, "precursor_on_a_full_layer": {"Cu(111)": {"note": "These take the layer as given, though r²SCAN+rVV10 doesn't show it to stay at 350 °C.", "cell": "1.48 nm², with 212 atoms in the slab and its layer, 2×2 k-points and a cutoff of 510 eV", "not_searched": ["The clean face's reaction HfCp₂Cl₂ → C₁₀H₉Cl₂Hf* + H*, by C–H scission wasn't searched here.", "The products of scission of its Hf–Cl bond didn't keep their bonds as DFT relaxed them.", "The products of scission of its Hf–C₅H₅ bond didn't keep their bonds as DFT relaxed them."], "whole_molecule": {"held_by": "no bond or hydrogen bond, going by distances", "shortest_distances_Å": {"its Cl to an inhibitor's H": 2.9}, "height_of_its_Hf_above_the_undisturbed_layer's_highest_heavy_atom_Å": 4.2, "bader_charge_of_the_bound_molecule_e": 0.0, "binding_energy_eV": {"r²SCAN+rVV10": -0.47, "rev-vdW-DF2": -0.42, "optB88-vdW": -0.61, "spread": "0.19 eV (40%)"}, "vibrations": "estimated", "desorption": {"log10_rate_constant_per_second": {"r²SCAN+rVV10": ["at once", "at once", "at once"], "rev-vdW-DF2": ["at once", "at once", "at once"], "optB88-vdW": [11.7, 12.8, "at once"]}}}, "fastest_reaction_by_r²SCAN+rVV10_at_250_C": {"equation": "[C₆H₆N]* + HfCp₂Cl₂ → Cl* + [C₆H₆N]Hf(C₅H₅)₂Cl, where the inhibitor's group is in square brackets", "doubts": ["Its way in between the inhibitors wasn't followed all the way from the gas, and may have a higher point.", "Some of these results are doubtful; see the notes after them."], "sort": "an attack at the N that anchors the inhibitor, with a ligand going to the face's Cu", "lengths_at_its_top_Å": {"Hf–Cl, parting": 2.53, "Hf–N, forming": 3.04}, "vibrations": "estimated", "log10_prefactor_per_second_at_250_C": 11.9, "notes_on_the_results": {"doubts": ["Its saddle wasn't followed down to the reactants and the products.", "The surface without what leaves was built afresh from the undisturbed layer, which gave a lower form than the search's own. No path to that form was searched.", "The search drew one of the face's own Cu atoms 6.5 Å up, and the energies include that. No barrier to that was calculated.", "The search drew one of the face's own Cu atoms 8.3 Å up in the products, and the energies include that. No barrier to that was calculated."]}}}, "HfO₂": {"note": "These take the layer as given, though r²SCAN+rVV10 doesn't show it to stay at 150 or 250 or 350 °C.", "cell": "1.19 nm², with 160 atoms in the slab and its layer, 1×1 k-points and a cutoff of 540 eV", "not_searched": ["The clean face's reaction HfCp₂Cl₂ → HfC₁₀H₁₀Cl* + Cl* wasn't searched here.", "The clean face's reaction HfCp₂Cl₂ → Hf(C₅H₅)₂Cl* + Cl* wasn't searched here."], "whole_molecule": {"held_by": "no bond or hydrogen bond, going by distances", "shortest_distances_Å": {"its Cl to an inhibitor's H": 2.75}, "height_of_its_Hf_above_the_undisturbed_layer's_highest_heavy_atom_Å": 1.6, "bader_charge_of_the_bound_molecule_e": 0.0, "binding_energy_eV": {"r²SCAN+rVV10": -0.74, "rev-vdW-DF2": -0.63, "optB88-vdW": -0.9, "HSE06-D3(BJ)": -0.79, "ωB97M-V": -0.87, "spread": "0.27 eV (36%)"}, "vibrations": "estimated", "desorption": {"log10_prefactor_per_second_at_250_C": 17.6, "log10_rate_constant_per_second": {"r²SCAN+rVV10": [10.2, 11.6, 12.6], "rev-vdW-DF2": [11.5, 12.7, "at once"], "optB88-vdW": [8.3, 10.1, 11.3], "HSE06-D3(BJ)": [9.6, 11.2, 12.2], "ωB97M-V": [8.7, 10.4, 11.5], "spread": [3.2, 2.6, null]}}}, "fastest_reaction_by_r²SCAN+rVV10_at_250_C": {"equation": "[C₆H₆N]* + HfCp₂Cl₂ → Cl* + [C₆H₆N]Hf(C₅H₅)₂Cl, where the inhibitor's group is in square brackets", "doubts": ["Some of these results are doubtful; see the notes after them."], "sort": "an attack at the N that anchors the inhibitor, with a ligand going to the face's Hf", "lengths_at_its_top_Å": {"Hf–Cl, parting": 2.58, "Hf–N, forming": 2.75, "Cl–Hf, forming": 2.59}, "vibrations": "estimated", "log10_prefactor_per_second_at_250_C": 10.7, "notes_on_the_results": {"doubts": ["Its product is a lower form that another search met, perhaps at another place, and no path to that form was searched.", "Other bonds changed too, or an inhibitor was pushed up, and the energies include that."]}}}}, "precursor_on_a_layer_with_one_molecule_missing": {"Cu(111)": {"note": "These take the layer as given, though r²SCAN+rVV10 doesn't show it to stay at 350 °C.", "cell": "1.48 nm², with 199 atoms in the slab and its layer, 2×2 k-points and a cutoff of 510 eV", "not_searched": ["The clean face's reaction HfCp₂Cl₂ → C₁₀H₉Cl₂Hf* + H*, by C–H scission wasn't searched here.", "The products of scission of its Hf–C₅H₅ bond didn't keep their bonds as DFT relaxed them."], "whole_molecule": {"held_by": "no bond or hydrogen bond, going by distances", "shortest_distances_Å": {"its Hf to an inhibitor's H": 3.28}, "height_of_its_Hf_above_the_undisturbed_layer's_highest_heavy_atom_Å": 3.6, "bader_charge_of_the_bound_molecule_e": 0.0, "binding_energy_eV": {"r²SCAN+rVV10": -0.65, "rev-vdW-DF2": -0.59, "optB88-vdW": -0.83, "spread": "0.24 eV (37%)"}, "vibrations": "estimated", "desorption": {"log10_prefactor_per_second_at_250_C": 17.6, "log10_rate_constant_per_second": {"r²SCAN+rVV10": [11.2, 12.4, "at once"], "rev-vdW-DF2": [11.9, 13.0, "at once"], "optB88-vdW": [9.0, 10.7, 11.8], "spread": [2.9, 2.3, null]}}}, "fastest_reaction_by_r²SCAN+rVV10_at_250_C": {"equation": "[C₆H₆N]* + HfCp₂Cl₂ → Cl* + [C₆H₆N]Hf(C₅H₅)₂Cl, where the inhibitor's group is in square brackets", "doubts": ["Some of these results are doubtful; see the notes after them."], "sort": "an attack at the N that anchors the inhibitor, with a ligand going to the face's Cu", "lengths_at_its_top_Å": {"Hf–Cl, parting": 3.34, "Hf–N, forming": 2.24}, "vibrations": "estimated", "log10_prefactor_per_second_at_250_C": 11.9, "notes_on_the_results": {"doubts": ["Its saddle wasn't followed down to the reactants and the products.", "Its product is a lower form that another search met, perhaps at another place, and no path to that form was searched.", "The search drew one of the face's own Cu atoms 5.7 Å up, and the energies include that. No barrier to that was calculated.", "The search drew one of the face's own Cu atoms 5.6 Å up in the products, and the energies include that. No barrier to that was calculated."]}}}, "HfO₂": {"note": "These take the layer as given, though r²SCAN+rVV10 doesn't show it to stay at 150 or 250 or 350 °C.", "cell": "1.19 nm², with 149 atoms in the slab and its layer, 1×1 k-points and a cutoff of 540 eV", "not_searched": ["The clean face's reaction HfCp₂Cl₂ → HfC₁₀H₁₀Cl* + Cl* wasn't searched here.", "The clean face's reaction HfCp₂Cl₂ → Hf(C₅H₅)₂Cl* + Cl* wasn't searched here."], "whole_molecule": {"held_by": "no bond or hydrogen bond, going by distances", "shortest_distances_Å": {"its Cl to the face's H": 2.65}, "height_of_its_Hf_above_the_undisturbed_layer's_highest_heavy_atom_Å": 0.6, "bader_charge_of_the_bound_molecule_e": 0.0, "binding_energy_eV": {"r²SCAN+rVV10": -0.91, "rev-vdW-DF2": -0.77, "optB88-vdW": -1.11, "HSE06-D3(BJ)": -1.04, "ωB97M-V": -1.09, "spread": "0.34 eV (37%)"}, "vibrations": "estimated", "desorption": {"log10_prefactor_per_second_at_250_C": 17.6, "log10_rate_constant_per_second": {"r²SCAN+rVV10": [8.2, 10.0, 11.2], "rev-vdW-DF2": [9.8, 11.3, 12.3], "optB88-vdW": [5.8, 8.1, 9.6], "HSE06-D3(BJ)": [6.6, 8.8, 10.2], "ωB97M-V": [5.9, 8.2, 9.7], "spread": [4.0, 3.2, 2.7]}}}}}, "comparison": {"about": "These are calculated steps on ideal slabs, and no forecast of whether or where a film grows, even where the methods agree. A rule that we built on such steps called 22 of 50 published cases of selective deposition rightly (44%), where always saying “no selectivity” gets 25. What follows comes from the same states as the rates above. The precursor's uptake is how often an empty site gains it for at least a second. Where the bound molecule stays that long, every collision is assumed to count, less any that a calculated saddle before that state turns back. Otherwise it's the collisions times the chance of its likeliest reaction that leaves its central atom there. It has a range where a product can fall back or carry that atom off, or where the whole molecule, if it ignored its neighbours, would fill most sites but leaves within a second, as the further step that uses that state up takes a second or no time. Where r²SCAN+rVV10 has a by-product leave within that second, its calculated exit is the further step, and gives no range. By our own criterion the inhibitor stays where a lone molecule takes the layer's form within 100 s at 100 Pa, and then can't return to the gas within a second. A form that loses an H to a metal, or an acidic one to a bare metallic nitride's N or a metal's adsorbed O (whose hop to the metal is assumed), stays instead unless it's over 0.2 eV uphill in free energy, with that H adsorbed or gone as H₂ at 0.1 Pa, and always where we lack the H's energy. The layer is then taken to be complete, unless heat removes one of its molecules, or takes one over the top of a scission on a metal (other than a β hydrogen's), within a second, which may only thin it, and the precursor then has no rate. Nor has it where a form that wouldn't last crosses such a top, or loses one of two fragments other than H, sooner than it returns to the gas. Otherwise, where no form stays the surface is taken to be clean, though a few molecules may still break there, and where only another form does, whose layer wasn't calculated, the precursor has no rate. A layer is full by our own cut-off on what a further molecule gains, and a missing molecule's site is as it was before the inhibitor came. Further bonds, cross-links and reactions of a molecule's leftover ligands are left out, and only a few sorts of loss were searched. A form that has given off a by-product is assumed not to return, though on a hydroxylated oxide it might, by taking a neighbouring OH's proton.", "the_inhibitor's_fate": {"Cu(111)": {"note": "These leave out its decomposition, which has no calculated rate.", "r²SCAN+rVV10": ["stays but may not fill its layer", "stays only if its by-product can't return", "doesn't stay"], "rev-vdW-DF2": ["doesn't stay", "doesn't stay", "doesn't stay"], "optB88-vdW": ["doesn't stay", "doesn't stay", "doesn't stay"]}, "HfO₂": {"r²SCAN+rVV10": ["thins or decomposes", "thins or decomposes", "thins or decomposes"], "rev-vdW-DF2": ["thins or decomposes", "thins or decomposes", "thins or decomposes"], "optB88-vdW": ["thins or decomposes", "thins or decomposes", "thins or decomposes"], "HSE06-D3(BJ)": ["thins or decomposes", "thins or decomposes", "thins or decomposes"], "ωB97M-V": ["reacts too slowly to stay", "thins or decomposes", "thins or decomposes"]}}, "log10_of_the_precursor's_uptake_on_Cu(111)_over_that_on_HfO₂": {"without the inhibitor": {"r²SCAN+rVV10": ["-3.1 to 0.0", "-5.2 to 0.1", "-4.9 to 0.2"], "rev-vdW-DF2": ["-9.4 to -2.5", "-9.4 to -2.3", "-8.1 to -2.1"], "optB88-vdW": ["-9.2 to -2.0", "-10.7 to -2.6", "-9.9 to -2.9"], "spread": [6.3, 5.5, 5.0]}}, "at_250_C": {"the inhibitor": "By r²SCAN+rVV10, on Cu(111) the inhibitor stays only if its by-product can't return, and on HfO₂ it thins or decomposes. On Cu(111) the layer's form lasts only if the H that it loses is carried off. On Cu(111) H₂O removes a better-held molecule of the layer in about 10^-1 s (C₆H₆N* + H₂O → aniline + OH*, +0.2 eV), which may only thin it, as it's crowded. What that leaves can differ from the calculated gap. On Cu(111) the full layer's free energy is about 1.7 eV a cell above that of the clean face, with its by-product at 0.1 Pa, so it may not fill. On Cu(111) no rate is given for the layer's loss by heat. On HfO₂ heat removes a better-held molecule of the layer in very roughly 10^-5 s (C₆H₆N* + H* → aniline, +1.1 eV). What that leaves can differ from the calculated gap. On HfO₂ H₂O removes a better-held molecule of the layer in very roughly 10^-4 s (C₆H₆N* + H₂O → aniline + OH*, -0.2 eV). What that leaves can differ from the calculated gap. By rev-vdW-DF2 and optB88-vdW, on Cu(111) it doesn't stay.", "without the inhibitor": "By r²SCAN+rVV10, on Cu(111) the precursor is taken up by reacting (HfCp₂Cl₂ → C₁₀H₉Cl₂Hf* + H*, by C–H scission), at about 10^-1 s⁻¹, or at about 10^4 s⁻¹ if the product of another path (HfCp₂Cl₂ → Hf(C₅H₅)₂Cl* + Cl*), which can fall back, is used up at once. On Cu(111) that holds only if the H that it loses doesn't return, which is unlikely unless it reacts further, as the step is uphill in free energy even with that H gone as H₂. On HfO₂ the precursor is taken up by reacting (O–H* + HfCp₂Cl₂ → O–Hf(C₅H₅)₂Cl* + HCl), at about 10^4 s⁻¹. Its calculated uptake is left undecided between the two by r²SCAN+rVV10, but at least tenfold faster on HfO₂ by rev-vdW-DF2 and optB88-vdW."}}, "run_times": {"about": "Measured hours of all the calculations that this pair draws on, most of which other records share. A card is a GPU.", "programs": ["dft", "dft", "PET-MAD-S 1.6.0", "dft-python", "simple-dftd3 1.7"], "r²SCAN+rVV10": {"core_hours": 2060.77, "card_hours": 0.29}, "rev-vdW-DF2": {"core_hours": 233.12}, "optB88-vdW": {"core_hours": 212.21}, "HSE06-D3(BJ)": {"core_hours": 64.3, "card_hours": 0.35}, "ωB97M-V": {"core_hours": 234.97, "card_hours": 0.78}, "searches, and other runs": {"core_hours": 1017.98, "card_hours": 0.42}}}